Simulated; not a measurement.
{"formula": "SrZrPt2Ga2", "space_group": "P-3m1", "property": "relaxed structure and formation energy", "method": {"name": "r²SCAN", "program": "dft", "known_error": "On alloys and other crystals with few anions or none in our tests, it missed measured formation enthalpies by 0.05 eV per atom and volumes by 1.5% on average. Its competing phases and elements may have used one too. Put on one zero, their energies agreed within 0.13 meV per atom in nine of ten, but about one magnetic run in fifty ended in another state."}, "notes": ["A learned potential took the relaxation's first steps, and DFT finished it. No distortion of lower symmetry was looked for, except any that an order of spins or orbitals brings, so the crystal may be unstable against one.", "The values with spin–orbit coupling rest on a further run, with no atom moved. All the others leave it out.", "The hull is built from a list of measured and predicted phases of these elements, in the same method. Most of those were relaxed by a learned potential and then loosely by DFT, which in a few left the potential's cell as it was.", "In our tests the cohesive energies of 22 transition metals missed by 0.4 eV per atom on average, and a compound carries its elements' errors in proportion.", "The states at the Fermi level are averaged over about 0.1 eV.", "Our list of phases has no other structure of this formula, so none was compared."], "values": {"formation_energy_eV_per_atom": -0.995, "energy_above_hull_meV_per_atom": 6, "cohesive_energy_eV_per_atom": 5.08, "band_gap_eV": 0.0, "states_at_fermi_level_per_eV_per_atom": 0.63, "unenhanced_sommerfeld_coefficient_mJ_per_K2_per_mol_of_atoms": 1.49, "density_g_per_cm3": 9.4, "volume_Å3_per_atom": 20.85, "magnetic_order": "none", "formation_energy_with_spin_orbit_eV_per_atom": -0.987, "band_gap_with_spin_orbit_eV": 0.0, "states_at_fermi_level_with_spin_orbit_per_eV_per_atom": 0.6, "dimensions_of_bonding": 3, "is_polar": false, "nearest_neighbours_Å": {"Pt–Ga": 2.56, "Zr–Pt": 2.9, "Sr–Ga": 3.4}, "neighbours": {"Sr": "6 Ga at 3.40 Å, 6 Pt at 3.45 Å and 2 Zr at 3.69 Å", "Zr": "6 Pt at 2.90 Å, 6 Ga at 2.94 Å and 2 Sr at 3.69 Å", "Pt": "4 Ga (3 at 2.56 and 1 at 2.82 Å), 3 Zr at 2.90 Å and 3 Sr at 3.45 Å", "Ga": "4 Pt (3 at 2.56 and 1 at 2.82 Å), 3 Zr at 2.94 Å and 3 Sr at 3.40 Å"}, "shortest_distances_of_other_pairs_Å": {"Pt–Pt": 3.75, "Ga–Ga": 3.87}, "lowest_mixture_of_other_formulas": [{"formula": "SrPtGa", "space_group": "P2_13", "share_of_atoms": 0.5, "formation_energy_eV_per_atom": -0.92, "structure_is_from": "Alexandria"}, {"formula": "ZrPtGa", "space_group": "P-62c", "share_of_atoms": 0.5, "formation_energy_eV_per_atom": -1.08, "structure_is_from": "the Materials Project"}], "energy_above_that_mixture_meV_per_atom": 6}, "structure": {"cell": {"a": 4.426, "c": 7.375}, "sites": [["Sr", "1a", 0, 0, 0], ["Zr", "1b", 0, 0, 0.5], ["Pt", "2d", "1/3", "2/3", 0.3143], ["Ga", "2d", "1/3", "2/3", 0.6968]], "relaxed_in": "r²SCAN", "before_relaxation": {"source": "a calculated one from the Alexandria database", "space_group": "P-3m1", "cell": {"a": 4.456, "c": 7.41}, "sites": [["Sr", "1a", 0, 0, 0], ["Zr", "1b", 0, 0, 0.5], ["Pt", "2d", "1/3", "2/3", 0.3122], ["Ga", "2d", "1/3", "2/3", 0.698]]}}, "notes_on_the_results": {"notes": ["The formation energy is relative to fcc Sr (ferromagnetic in r²SCAN, unlike the real metal; the moments lower that metal by about 8 meV per Sr atom), ω-Zr (lower in r²SCAN than its usual form), fcc Pt and α-Ga.", "No lower state came from starting with parallel or opposed spins."]}, "run_times": {"relaxation_and_ground_state": ["The learned potential PET-MAD, first guess at the structure, which DFT may not use (6 atoms): 10 s on 4 vCPUs (Intel Xeon).", "r²SCAN single point, 11 runs: from 9 s (6 atoms, 75 k-points, spin-polarised) to 20 s (12 atoms, 144 k-points, spin-polarised, light settings) on 4 vCPUs (AMD EPYC), summing to 2.4 min.", "r²SCAN single point, 3 runs (12 atoms, 144 k-points, spin-polarised, light settings): 10 to 14 s each on 16 vCPUs (AMD EPYC), summing to 36 s.", "r²SCAN relaxation (6 atoms, 375 k-points, 5 steps): 18 s on 4 vCPUs (AMD EPYC).", "r²SCAN relaxation (6 atoms, 847 k-points, 5 steps): 11 s on 16 vCPUs (AMD EPYC).", "r²SCAN single point with band energies (6 atoms, 450 k-points, bands at 237 k-points): 24 s on 4 vCPUs (AMD EPYC).", "r²SCAN single point with density of states (6 atoms, 196 k-points, 1,568-point k-mesh for the density of states): 23 s on 4 vCPUs (AMD EPYC).", "r²SCAN+SOC single point with density of states (6 atoms, 196 k-points, 1,568-point k-mesh for the density of states): 16 s on 16 vCPUs (AMD EPYC).", "Together these used 31 vCPU-minutes."]}}